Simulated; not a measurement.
{"formula": "Cs2LaNdSe4", "space_group": "P2/m", "property": "electric field gradients and quadrupole couplings", "method": {"name": "r²SCAN+rVV10", "program": "our DFT code", "known_error": "In our tests on 74 crystals, 83 quadrupole couplings of various elements lay typically 10% from the measured ones, and within 25% four times in five, though small ones can be far off."}, "notes": ["The gradients are for atoms at rest. Vzz is the tensor's principal value of largest size. A coupling is the size of eQVzz/h, for the isotope's tabulated quadrupole moment Q (Stone, IAEA, INDC(NDS)-0833, 2021). A site's number counts its element's sites in the structure's order.", "Any hyperfine field from the 4f moments of Nd is left out.", "The remaining notes are on the crystal's structure and ground state.", "Nd is calculated as trivalent, with its 4f electrons held in the core, so their moment and levels are left out. Its PAW file is pslibrary's, regenerated with an added f projector that was set by agreement with VASP.", "The gap in r²SCAN+rVV10 is usually too narrow, but the 4f levels that are left out, above all Pr's and Tb's, can really lie inside a wide gap, and make the real one narrower still."], "structure": {"cell": {"a": 7.625, "b": 4.402, "c": 8.711, "beta": 106.95}, "sites": [["Cs", "1a", 0, 0, 0], ["Cs", "1e", 0.5, 0.5, 0], ["La", "1f", 0, 0.5, 0.5], ["Nd", "1g", 0.5, 0, 0.5], ["Se", "2m", 0.235, 0, 0.6932], ["Se", "2n", 0.2729, 0.5, 0.3077]], "relaxed_in": "r²SCAN+rVV10", "starting_structure": "a calculated one from the Alexandria database"}, "values": {"sites": {"Cs1": {"Vzz_1e21_V_per_m2": -11.7, "asymmetry": 0.03, "isotope": "133Cs", "quadrupole_coupling_size_MHz": 0.974, "highest_NQR_line_MHz": 0.209}, "Cs2": {"Vzz_1e21_V_per_m2": -12.5, "asymmetry": 0.03, "isotope": "133Cs", "quadrupole_coupling_size_MHz": 1.03, "highest_NQR_line_MHz": 0.222}, "La": {"Vzz_1e21_V_per_m2": 4.33, "asymmetry": 0.07, "Vzz_axis": "at 60° to its shortest bond (to Se)", "isotope": "139La", "quadrupole_coupling_size_MHz": 21.6, "highest_NQR_line_MHz": 4.62}, "Nd": {"Vzz_1e21_V_per_m2": null}, "Se1": {"Vzz_1e21_V_per_m2": 1.48, "asymmetry": 0.66}, "Se2": {"Vzz_1e21_V_per_m2": -1.51, "asymmetry": 0.48}}}, "ground_state": {"method": "r²SCAN+rVV10", "program": "our DFT code", "energy_above_hull_meV_per_atom": 2, "magnetic_order_without_4f_moments": "none"}, "notes_on_the_results": {"notes": ["In 10²¹ V/m², Vzz comes out as +3.55 (asymmetry 0.03) at Nd. That isn't given as a value, since the 4f electrons are frozen as a round shell, which leaves out their own gradient."]}, "run_times": {"this_property": ["Our DFT code, r²SCAN+rVV10 single point with electric field gradients (8 atoms, 140 k-points): 43 s on 4 vCPUs (Intel Xeon)."]}}